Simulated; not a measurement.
{"formula": "V2O5", "space_group": "P2_1/m", "property": "dielectric response", "method": {"name": "r²SCAN perturbation theory for the field, and r²SCAN+rVV10 finite displacements for the vibrations, at 0 K", "program": "dft", "known_error": "In our tests against measurements, in r²SCAN, electronic permittivities over 5, in transition metals' compounds, were typically 16% too high (12 crystals), and static ones from 20 to 40 were 16% off (20, mostly measured at room temperature)."}, "notes": ["The indices and the reflectance, at normal incidence, hold well below the gap and above the vibrations, and the polarisability is by Clausius and Mossotti's relation. A single permittivity is a mean over directions, and the single index and the reflectance follow from the mean electronic permittivity. The principal indices are listed lowest first, and the birefringence is their spread.", "Tensors have x along a and y in the plane of a and b, and a Born tensor is that of the atom at its site's listed position, with a row for each direction of the field. An element's sites are numbered in the structure's order.", "The listed frequencies are harmonic, at Γ and transverse, with each degenerate set given once. Stability away from Γ wasn't calculated.", "The remaining notes are on the crystal's structure and ground state.", "The measured crystal that matches it was made under high pressure, and may be only metastable at normal pressure.", "A real form can lie above another if it is made at high pressure or temperature. DFT can also misrank two forms, as r²SCAN puts rutile above anatase, and hcp Co above bcc.", "The gap in r²SCAN+rVV10 is typically 20 to 30% too narrow, by our tests."], "caution": "The crystal's structure or ground state is in some doubt; see the notes after the results.", "values": {"static_permittivity": 28.9, "electronic_permittivity": 6.11, "ionic_permittivity": 22.8, "refractive_index": 2.47, "principal_refractive_indices": [2.09, 2.559, 2.724], "birefringence": 0.634, "reflectance_below_the_gap": 0.18, "electronic_polarisability_Å3_per_formula_unit": 11.7, "static_permittivity_tensor": [[32.8, 0, 3.94], [0, 47.2, 0], [3.94, 0, 6.61]], "electronic_permittivity_tensor": [[6.48, 0, 0.38], [0, 7.42, 0], [0.38, 0, 4.44]], "born_charges_e": [{"site": "V1", "mean": 5.62, "tensor": [[5.91, 0, 1.44], [0, 7.29, 0], [0.11, 0, 3.67]]}, {"site": "V2", "mean": 5.82, "tensor": [[6.73, 0, -0.18], [0, 7.13, 0], [0.91, 0, 3.59]]}, {"site": "O1", "mean": -2.24, "tensor": [[-3.98, 0, -1.97], [0, -1.15, 0], [-1.1, 0, -1.59]]}, {"site": "O2", "mean": -2.85, "tensor": [[-1.36, 0, -0.05], [0, -5.83, 0], [-0.16, 0, -1.36]]}, {"site": "O3", "mean": -2.25, "tensor": [[-5.04, 0, 1.39], [0, -0.96, 0], [0.67, 0, -0.73]]}, {"site": "O4", "mean": -1.18, "tensor": [[-0.93, 0, -0.51], [0, -0.38, 0], [-0.59, 0, -2.23]]}, {"site": "O5", "mean": -2.92, "tensor": [[-1.33, 0, -0.1], [0, -6.1, 0], [0.16, 0, -1.34]]}], "infrared_active_frequencies_cm-1": [125, 196, 220, 229, 248, 270, 294, 312, 326, 351, 464, 493, 507, 576, 624, 737, 958, 1087], "permittivity_that_each_adds": [1.03, 4.79, 1.5, 3.27, 0.02, 4.89, 1.05, 0.32, 0.1, 0.31, 3.69, 0.14, 0.17, 0.35, 0.07, 0.75, 0.24, 0.08], "other_optical_frequencies_cm-1": [100, 111, 160, 182, 213, 233, 244, 260, 280, 293, 314, 336, 360, 439, 486, 521, 593, 672, 745, 981, 1100], "highest_polar_longitudinal_frequency_cm-1": 1123}, "measured": ["Measured on V2O5 (Pmmn): electronic permittivity 4.", "Measured: highest zone-centre phonon 1017 cm⁻¹ (powder, Raman spectroscopy).", "Measured on V2O5 (Pmmn): refractive index 2.42.", "Measured on V2O5 (Pmmn): static permittivity 13.84."], "structure": {"cell": {"a": 6.261, "b": 3.537, "c": 7.043, "beta": 90.46}, "sites": [["V", "2e", 0.1954, 0.25, 0.4002], ["V", "2e", 0.742, 0.25, 0.2181], ["O", "2e", 0.0369, 0.25, 0.1983], ["O", "2e", 0.261, 0.25, 0.6958], ["O", "2e", 0.4397, 0.25, 0.3242], ["O", "2e", 0.6765, 0.25, 0.0038], ["O", "2e", 0.8542, 0.25, 0.5325]], "relaxed_in": "r²SCAN+rVV10", "starting_structure": "a measured one from the Crystallography Open Database"}, "ground_state": {"method": "r²SCAN+rVV10", "program": "dft", "energy_above_hull_meV_per_atom": 16, "magnetic_order": "none"}, "notes_on_the_results": {"notes": ["Light that passes straight through the layers has indices of 2.539 and 2.724, which differ by 0.185.", "Of the 22.8 that the ions add to the mean permittivity, 4.89 comes from the vibration at 270 cm⁻¹ (kinetic energy 65% O and 35% V), 4.79 from that at 196 cm⁻¹ (59% O and 41% V) and 3.69 from that at 464 cm⁻¹ (94% O). The lowest vibration that adds 0.1 or more is at 125 cm⁻¹ (69% V and 31% O), and adds 1.03. The polar vibrations' mean frequency, weighted by what each adds and taken over inverse squares, is 241 cm⁻¹.", "The lowest optical vibration's kinetic energy is 78% V and 22% O, and the highest one's 74% O and 26% V.", "The structure's symmetry forbids piezoelectricity.", "The remaining notes are on the crystal's structure and ground state.", "The crystal lies 16 meV per atom above another structure of this formula, one from our own calculations in space group P4/n."]}, "run_times": {"this_property": ["r²SCAN+rVV10 finite-difference Γ-point phonons with their ground state (14 atoms, 96 k-points): 6.6 min on 16 vCPUs (AMD EPYC).", "r²SCAN DFPT permittivity and Born charges with their ground state (14 atoms, 96 k-points, 128-point k-mesh for the field's response in a reduced basis): 3.1 min on 16 vCPUs (Intel Xeon).", "Together these used 2.6 vCPU-hours."]}}